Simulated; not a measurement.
{"what": "the Cl 2p, Ga 2p and O 1s XPS lines at a defect", "defect": "a dangling bond on Ga, backed by three N", "passivant": "Cl", "place": "0.8 Å into the GaN from interface 1, the Ga face, (0001), of GaN under Al₂SiO₅", "stack": "Al₂SiO₅ on GaN(0001)", "series": ["XPS lines: one dangling bond's passivants (at H165, a dangling bond on Ga, backed by three N) in a stack of Al₂SiO₅ on GaN(0001), by the passivant"], "model": "The clean cell has 275 atoms and is 11.5 × 11.5 Å in the plane. It repeats 13 Å of GaN and 11 Å of amorphous Al₂SiO₅, with no vacuum. The cell is a periodic stack of 13 Å of GaN(0001), at its own r²SCAN lattice in the plane, and 11 Å of amorphous Al₂SiO₅, of about 2.8 g/cm³. The channel's two faces have 14 Ga–O, 7 N–Al, 5 N–Si, 3 N–H and 1 Ga–H bonds. The film has just enough oxygen to close every shell. The learned potentials NEP89 and PET-MAD melted the film and cooled it over about 110 ps, with restraints that kept the faces' chosen bonds, the layers and a small dipole, and kept it from crystallising. It was chosen from several such quenches for a clean gap and a weak field in the channel, in r²SCAN. r²SCAN made and undid 12 defects in it, to let it settle, and relaxed its atoms and its period. A real interface has many local structures, and this is only one model.", "method": "XPS binding energies by ΔSCF in VASP 6.6.1, with plane waves to 420 eV and PAW potentials, in the screened hybrid HSE06, the meta-GGA r²SCAN and the GGA PBEsol, each self-consistent. A binding energy is the total energy with one core electron taken from one atom, less the ground state's, with the atoms held. The valence electrons relax about the hole. The hole is spherical and has no spin, and the other core electrons are frozen, so there are no multiplets, spin–orbit splittings, satellites or widths. The structures were relaxed beforehand in our DFT code's HSE06. The runs have the one k-point (¼, ¼, ¼). The electron leaves the cell, and the hole's periodic images are removed by this study's own solution of Komsa and Pasquarello's model, with the layers' calculated optical permittivities. That leaves a lone hole at its nearest interface, with the thick layer on each side going on for ever, and with any layer of under 8.5 Å between them as it is. No layer has free carriers. The defect has the lowest form that a search found near its site, from starts that were built by rule or proposed by learned potentials. It's named as it was built, and its bonds show what it became. Only a few of the added and near atoms have a hole. Most near ones were picked for a bond to an added atom or for the largest change of their potential in our DFT code, so they aren't typical. Each charge has the spin that a search for lower electronic states found in our DFT code, and keeps it with the hole. Of the charges that stayed at the defect, those given are up to three that HSE06 has lowest as the Fermi level crosses the gap of GaN, with the one at its top, and the neutral one of a bare O vacancy. None under −4 was tried, and those over +4 only for some impurities and added protons. The defect's own images are removed by that model too, with static permittivities, and its cell is lined up with the clean stack at the far atoms. The PAW files are Al_GW, Cl_GW, Ga_d, H, N, O and Si_GW. VASP's warning from BRMIX comes once, as a charged cell's run starts from neutral atoms' densities, and is harmless there. Where mixing didn't settle, a run went on by direct minimisation, and any error from FEXCP is that first try's.", "known_errors": "Against measurements, this study's HSE06 values (r²SCAN's at metals) were off on average by 0.32 eV (28.4%) in 55 shifts of atoms at interfaces or defects (with the right sign in 50 of the 51 of 0.3 eV or more), 0.33 eV (12.1%) in 16 shifts between layers (with the right sign in 16 of the 16 of 0.3 eV or more) and 0.42 eV (42% of a typical shift of 1 eV) in 38 lines counted from another element's or from a metal's Fermi level. Our marks are 25% with nine right signs in ten for each of the first two groups, and 0.5 eV for the third. By those, the first misses. Without GeO₂'s values, whose miss led us to change Ge's PAW file, the first group was 0.29 eV (26.6%) off, and the first misses. 49 more measured values have no calculated one. A measured peak's assignment to a bonding is itself often inferred, and some were measured on another shell, as Ga's and Ge's 3d. Of the shifts in the first two groups, Ga's 6 were 0.39 eV (55%) off, too small; O's 12 were 0.50 eV (32.1%) off. As a test of the frozen core, HSE06's shifts between gas molecules were set against all-electron ΔSCF in PySCF: Cl 2p was, on average over 2 shifts, 0.04 eV (4%) too large; Ga 2p was, on average over 2 shifts, 0.08 eV (5%) too large; O 1s was, on average over 15 shifts, 0.02 eV (1%) off. In r²SCAN, a cell of twice the area moved six shifts in three clean stacks by up to 0.04 eV (4% of a shift of 1 eV), and a 4 × 4 mesh of k-points by up to 0.01. A shift between two layers includes this model's interface dipole. Its error can only be judged from the band offsets, which have the functional's own error too. Over this study's defects the size checks average 0.02, 0.03 and 0.07 eV at charges 0, ±1 and ±2 (about 9, 3 and 6% of the initial-state changes), though far-reaching forms have none. At ±3 and ±4, where few have one, the correction for the defect's images averages 0.4 eV (25%). No higher charge has one, so those are the least sure. ", "notes": ["With the defect in charge +2, O175 lies 1.7 Å from its own site in the clean stack; 11 bonds beyond the defect's own atoms have formed or broken, so the changes include a rearrangement of the stack.", "With the defect in charge 0, 9 bonds beyond the defect's own atoms have formed or broken, so the changes include a rearrangement of the stack.", "No value is given where the hole pulls an empty level under the filled ones, and draws electrons into it, which sudden photoemission need not do. That is so in r²SCAN and PBEsol for Cl276 in charge +2 and O175 in charge +2.", "No value is given where it wasn't run, as r²SCAN's hole had drawn electrons into an empty level. That is so in HSE06 for O175 in charge +2."], "conventions": "A shift is positive where the binding energy is higher, and counts from a layer's mean line in the clean stack: Ga 2p from that of the GaN and O 1s from that of the amorphous Al₂SiO₅. A mean line is that of the layer's regular inner atoms, with their mean initial state and the mean screening of up to three of them. A shift's initial-state part is that of the core's Kohn–Sham level in the ground state, and its final-state part is the rest, which comes from how the hole is screened. Each binding energy is calculated as a difference from the same line in a gas, and put on an absolute scale by the measured Cl 2p₃/₂ at 207.22 eV in HCl (as given in Jolly, Lawrence Berkeley Laboratory report LBL-2565, 1974, on an old scale that is probably about 0.2 eV low) and O 1s at 539.9 eV in H₂O (as given in Huang, J. Chem. Theory Comput., 20, 7990, 2024). A shift uses no measured value. The valence edge of GaN is its bulk's, at the layer's middle in the clean stack, in each functional's own bands, and a crystal's includes spin–orbit coupling. Its distance from this cell's last filled level is our DFT code's, with r²SCAN's for PBEsol. A measurement from the Fermi level is higher by that level's height over the edge. An IAO charge is an atom's charge in our DFT code's intrinsic atomic orbitals, in HSE06, without the hole. Atoms keep their numbers in the clean stack. A depth counts from the plane that divides two layers, which an interface's own atoms can lie on either side of. Interface 1 is the Ga face, (0001), of GaN under Al₂SiO₅. Interface 2 is the N face, (000-1), of GaN under Al₂SiO₅. Added atoms follow the last. A change is an atom's binding energy with the defect, less its own in the clean stack. Places in Å count from the defect's centre, with z across the layers.", "mean_lines_of_the_clean_stack": [{"line": "Ga 2p", "layer": "GaN", "inner_atoms": 45, "of_which_a_hole_counts_in_the_mean": 1, "shift_eV": "the zero", "Ga 2p binding energy from the valence edge of GaN, less that of gaseous GaCl₃ from the vacuum, eV": {"HSE06": -11.12, "r²SCAN": -10.54, "PBEsol": -10.21}, "standard_deviation_of_their_initial_state_shifts_in_PBEsol_eV": 0.05, "slope_of_the_layer's_initial_state_shifts_along_z_in_PBEsol_eV_per_nm": 0.02, "part of the line that is screening by the other layers, in the continuum model, eV": 0.04}, {"line": "O 1s", "layer": "amorphous Al₂SiO₅", "inner_atoms": 35, "of_which_a_hole_counts_in_the_mean": 3, "shift_eV": "the zero", "O 1s binding energy from the valence edge of GaN, eV": {"HSE06": 529.59, "r²SCAN": 530.21, "PBEsol": 530.48}, "standard_deviation_of_their_initial_state_shifts_in_PBEsol_eV": 0.71, "slope_of_the_layer's_initial_state_shifts_along_z_in_PBEsol_eV_per_nm": 0.09, "part of the line that is screening by the other layers, in the continuum model, eV": -0.1}], "the_same_atoms_in_the_clean_stack": [{"atom": "Ga150", "place": "0.9 Å into the GaN from interface 1", "bonds_angstrom": {"H165": 1.533, "N132": 1.953, "N134": 1.974, "N135": 1.975}, "iao_charge": 0.69, "Ga 2p shift, eV": {"HSE06": -0.23, "r²SCAN": -0.2, "PBEsol": -0.22}, "parts_of_PBEsol's_shift_eV": {"initial_state": -0.22, "final_state": 0.0}}, {"atom": "O175", "place": "2.1 Å into the amorphous Al₂SiO₅ from interface 1", "bonds_angstrom": {"Si272": 1.688, "Al172": 1.817, "Al170": 1.821}, "bond_angles_degrees": [110, 121, 122], "iao_charge": -0.89, "O 1s shift, eV": {"HSE06": -0.06, "r²SCAN": -0.09, "PBEsol": -0.08}, "parts_of_PBEsol's_shift_eV": {"initial_state": 0.01, "final_state": -0.09}}], "with_the_defect": [{"charge": "+2", "net_spin_moment_mu_B": 0, "Fermi levels at which our DFT code's HSE06 has it lowest of the charges that stayed at the defect, in eV over the valence edge of GaN where that layer comes nearest, in a gap of 3.21 eV": [0.0, 0.6], "place": "at interface 1", "new_bonds_angstrom": {"Ga150–Cl276": 2.4, "O158–Si272": 1.68, "Al170–O260": 1.9, "O175–Cl276": 1.62, "O198–Al246": 1.99, "Al206–O249": 2.14, "Al231–O256": 2.21}, "broken_bonds_angstrom": {"Ga143–O158": 3.12, "O154–Al235": 2.9, "Al170–O175": 3.28, "Al174–O211": 2.76, "O175–Si272": 4.48, "Al246–O260": 2.67}, "atoms_with_a_hole": [{"atom": "Cl276", "which": "added", "place": "1.2 Å into the amorphous Al₂SiO₅ from interface 1", "bonds_angstrom": {"O175": 1.617, "Ga150": 2.396}, "bond_angles_degrees": [94], "iao_charge": 0.52, "Cl 2p₃/₂ binding energy from the valence edge of GaN, eV": {"HSE06": 200.17}}, {"atom": "Ga150", "which": "bonded to the added Cl", "place": "1.2 Å into the GaN from interface 1", "bonds_angstrom": {"N134": 1.892, "N132": 1.892, "N135": 1.909, "Cl276": 2.396}, "iao_charge": 0.85, "Ga 2p shift, eV": {"HSE06": 1.32, "r²SCAN": 1.26, "PBEsol": 1.18}, "parts_of_PBEsol's_shift_eV": {"initial_state": 1.16, "final_state": 0.02}, "change_eV": {"HSE06": 1.55, "r²SCAN": 1.46, "PBEsol": 1.39}, "parts_of_PBEsol's_change_eV": {"initial_state": 1.38, "final_state": 0.01}}, {"atom": "O175", "which": "bonded to the added Cl", "place": "1.5 Å into the amorphous Al₂SiO₅ from interface 1", "bonds_angstrom": {"Cl276": 1.617, "Al172": 1.801}, "bond_angles_degrees": [125], "iao_charge": -0.69}], "near_atoms_angstrom": {"Cl276": [-0.08, -0.1, 1.19], "Ga150": [0.08, 0.1, -1.19], "O175": [0.98, 1.09, 1.48], "N132": [-1.68, -0.43, -1.64], "N134": [1.44, -1.15, -1.64], "N135": [0.55, 1.92, -1.52], "O162": [-2.63, 0.98, 0.77], "Ga147": [-2.95, 0.89, -0.99], "Ga149": [1.0, -2.94, -1.08], "O161": [-1.92, -2.59, 0.75], "Al172": [0.54, 2.8, 1.86], "O247": [-0.82, -2.27, 2.83], "O198": [1.93, -0.87, 3.14], "Al170": [0.27, -1.23, 3.69], "Ga117": [-1.67, -0.41, -3.6], "Ga119": [1.45, -1.16, -3.6], "Ga120": [0.56, 1.93, -3.54], "N105": [0.12, 0.13, -4.16], "O196": [-0.33, 0.23, 4.33]}, "PBEsol's initial-state changes of the near atoms' lines, with no hole, eV": {"Ga150 2p": 1.38, "O175 1s": 1.99, "N132 1s": 0.76, "N134 1s": 0.78, "N135 1s": 0.8, "O162 1s": 0.76, "Ga147 2p": 0.69, "Ga149 2p": 0.42, "O161 1s": 0.64, "Al172 2p": 0.44, "O247 1s": 0.74, "O198 1s": 1.56, "Al170 2p": 1.51, "Ga117 2p": 0.58, "Ga119 2p": 0.59, "Ga120 2p": 0.61, "N105 1s": 0.59, "O196 1s": 1.34}}, {"charge": "0", "net_spin_moment_mu_B": 0, "Fermi levels at which our DFT code's HSE06 has it lowest of the charges that stayed at the defect, in eV over the valence edge of GaN where that layer comes nearest, in a gap of 3.21 eV": [0.6, 3.21], "place": "0.1 Å into the GaN from interface 1", "new_bonds_angstrom": {"Ga150–Cl276": 2.19, "Al170–O244": 1.94, "Al170–Cl276": 2.58, "O171–Al230": 2.22, "O198–Al246": 2.27, "Al206–O249": 1.87, "Si215–O247": 1.73, "Al231–O256": 2.21}, "broken_bonds_angstrom": {"Al170–O247": 3.45, "O171–Al174": 3.09, "O219–Al222": 2.61}, "atoms_with_a_hole": [{"atom": "Cl276", "which": "added", "place": "0.9 Å into the amorphous Al₂SiO₅ from interface 1", "bonds_angstrom": {"Ga150": 2.189, "Al170": 2.575}, "bond_angles_degrees": [138], "iao_charge": -0.17, "Cl 2p₃/₂ binding energy from the valence edge of GaN, eV": {"HSE06": 196.61, "r²SCAN": 197.15, "PBEsol": 197.4}}, {"atom": "Ga150", "which": "bonded to the added Cl", "place": "1.1 Å into the GaN from interface 1", "bonds_angstrom": {"N132": 1.909, "N135": 1.928, "N134": 1.935, "Cl276": 2.189}, "iao_charge": 0.81, "Ga 2p shift, eV": {"HSE06": 0.53, "r²SCAN": 0.52, "PBEsol": 0.47}, "parts_of_PBEsol's_shift_eV": {"initial_state": 0.39, "final_state": 0.08}, "change_eV": {"HSE06": 0.76, "r²SCAN": 0.72, "PBEsol": 0.69}, "parts_of_PBEsol's_change_eV": {"initial_state": 0.61, "final_state": 0.08}}, {"atom": "O175", "which": "3.1 Å from the defect's centre", "place": "2.3 Å into the amorphous Al₂SiO₅ from interface 1", "bonds_angstrom": {"Si272": 1.671, "Al172": 1.763, "Al170": 1.794}, "bond_angles_degrees": [96, 126, 135], "iao_charge": -0.91, "O 1s shift, eV": {"HSE06": 0.6, "r²SCAN": 0.56, "PBEsol": 0.53}, "parts_of_PBEsol's_shift_eV": {"initial_state": 0.46, "final_state": 0.07}, "change_eV": {"HSE06": 0.66, "r²SCAN": 0.64, "PBEsol": 0.61}, "parts_of_PBEsol's_change_eV": {"initial_state": 0.45, "final_state": 0.16}}], "near_atoms_angstrom": {"Cl276": [0.16, -0.37, 1.02], "Ga150": [-0.16, 0.37, -1.02], "N134": [1.23, -0.85, -1.58], "N132": [-1.94, -0.14, -1.49], "N135": [0.25, 2.21, -1.42], "Ga149": [0.76, -2.64, -1.02], "O175": [-0.71, 1.79, 2.37], "Ga146": [-2.32, -1.92, -0.75], "O161": [-2.0, -2.32, 1.06], "O154": [3.13, -0.36, 1.0], "O164": [0.71, -3.16, 0.74], "Al170": [-0.07, 0.49, 3.43], "Ga147": [-3.23, 1.15, -0.8], "O198": [1.6, 0.06, 3.27], "O244": [-1.86, -0.2, 3.15], "Ga119": [1.2, -0.85, -3.5], "Ga117": [-1.95, -0.11, -3.44], "N105": [-0.17, 0.43, -4.05], "Ga120": [0.28, 2.21, -3.42]}, "PBEsol's initial-state changes of the near atoms' lines, with no hole, eV": {"Ga150 2p": 0.61, "N134 1s": 0.11, "N132 1s": 0.23, "N135 1s": 0.32, "Ga149 2p": -0.08, "O175 1s": 0.45, "Ga146 2p": 0.35, "O161 1s": 0.24, "O154 1s": -0.12, "O164 1s": -0.48, "Al170 2p": 1.27, "Ga147 2p": 0.43, "O198 1s": 0.76, "O244 1s": 1.82, "Ga119 2p": 0.07, "Ga117 2p": 0.16, "N105 1s": 0.14, "Ga120 2p": 0.19}}], "agreement_of_the_functionals_on_the_changes": {"margin": 0.1, "all methods": {"on_each_atom's_sign": {"agree": 3, "disagree": 0}, "on_each_pair's_order": {"agree": 2, "disagree": 0, "too_close_to_tell": 1}}, "r²SCAN against HSE06": {"on_each_atom's_sign": {"agree": 3, "disagree": 0}, "on_each_pair's_order": {"agree": 2, "disagree": 0, "too_close_to_tell": 1}, "mean_difference": -0.05, "mean_absolute_difference_as_percent_of_the_mean_size": 5.1, "mean_absolute_difference_in_changes_between_atoms_as_percent_of_their_mean_size": 7.9}, "PBEsol against HSE06": {"on_each_atom's_sign": {"agree": 3, "disagree": 0}, "on_each_pair's_order": {"agree": 2, "disagree": 0, "too_close_to_tell": 1}, "mean_difference": -0.0933, "mean_absolute_difference_as_percent_of_the_mean_size": 9.4, "mean_absolute_difference_in_changes_between_atoms_as_percent_of_their_mean_size": 12.4}}, "median minutes for one hole on 32 CPUs, with each functional starting from the last one's orbitals": {"PBEsol": 6.7, "r²SCAN": 6.2, "HSE06": 43.5}, "run_times": ["single points of the ground state in VASP, in PBEsol, then r²SCAN, then HSE06, 3 runs (275 atoms): 3,786 to 4,680 s each on 32 vCPUs (AMD EPYC).", "single points with a core hole in VASP, in PBEsol, then r²SCAN, then HSE06, 11 runs (275 atoms): 2,451 to 5,389 s each on 32 vCPUs (AMD EPYC, Intel Xeon).", "single points with a core hole in VASP, in PBEsol, then r²SCAN, 2 runs (275 atoms): 1,317 to 1,540 s each on 32 vCPUs (AMD EPYC)."]}